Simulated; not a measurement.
{"formula": "Mg6InSn12", "space_group": "R-3", "property": "orbital make-up of the electronic states", "method": {"name": "r²SCAN, with Löwdin's projections of the states", "program": "our DFT code", "known_error": "In our tests on 61 crystals, our DFT code and VASP agreed within 0.05 eV on a centre and 1 point on a share nine times in ten, but another choice of orbitals often changes a share by 10 to 60% of itself, and typically moves a centre by 0.1 eV, or by 0.3 for an early metal's d and 0.7 for a metal's p."}, "notes": ["Our DFT code projects the states on free atoms' orbitals, made orthogonal by Löwdin's method, and our own script averages over energy, so counts and shares are approximate.", "A shell's centre is the mean energy of the middle 80% of its filled states, over all its element's atoms, and its marks are the means around their 10% and 90% points. Its count includes its share of the bonds, so a formally empty shell has one too.", "Energies are from the Fermi level, and states are counted down to −17 eV. A shell may have gaps between its marks, so its centre is a mean and needn't be a level. Weight in a distant band can pull a mark far out, and the centre too.", "Densities of states are of both spins, and are converged to about 5%, except beside narrow peaks and in dips. Those at the Fermi level are averaged over about 0.1 eV, so beside a steep edge they take in its tail.", "The rest of the states lies in shells that aren't named, such as most elements' outer s, or in no orbital, as between the atoms. Most metals' empty p shells aren't projected on, so their neighbours' counts and shares take in part of that weight.", "These states are calculated without spin–orbit coupling, which would split In 5p and Sn 5p.", "The remaining notes are on the crystal's structure and ground state.", "r²SCAN puts grey tin, the reference for Sn, about 0.1 eV per atom too far below white tin, the metal (against the real difference in Mehl et al., arXiv:2010.07168). So a metal's formation energy can be about 0.1 eV too high for each Sn atom, as our fit to measured intermetallics also finds, with a wide scatter. That changes its energy above the hull only where elemental Sn is a competing phase."], "structure": {"cell": {"a": 11.049, "c": 13.783}, "sites": [["Mg", "18f", 0.0231, 0.4301, 0.7093], ["In", "3a", 0, 0, 0], ["Sn", "18f", 0.0274, 0.1929, 0.825], ["Sn", "18f", 0.05, 0.8509, 0.4015]], "relaxed_in": "r²SCAN", "starting_structure": "a calculated one from the Alexandria database"}, "values": {"filled_shells": {"In 5s": {"electrons_per_atom": 1.4, "centre_eV": -5.43, "lower_mark_eV": -9.6, "upper_mark_eV": -1.0}, "In 5p": {"electrons_per_atom": 2.4, "centre_eV": -4.35, "lower_mark_eV": -8.7, "upper_mark_eV": -0.9}, "Sn 5s": {"electrons_per_atom": 1.7, "centre_eV": -6.78, "lower_mark_eV": -9.7, "upper_mark_eV": -1.9}, "Sn 5p": {"electrons_per_atom": 2.7, "centre_eV": -3.03, "lower_mark_eV": -7.6, "upper_mark_eV": -0.6}}, "states_at_the_fermi_level_per_eV_per_atom": 0.46, "mean_states_per_eV_per_atom_in_ranges_from_the_fermi_level": {"−1.5 to 0 eV": 0.44, "−0.3 to 0 eV": 0.45, "0 to 0.3 eV": 0.47, "0 to 1.5 eV": 0.49}, "shares_at_the_fermi_level_percent": {"Sn 5p": 67, "Sn 5s": 12, "In 5p": 3, "In 5s": 1, "the rest": 16}, "states_at_the_fermi_level_per_eV_per_atom_of_its_element": {"In 5s": 0.13, "In 5p": 0.29, "Sn 5s": 0.087, "Sn 5p": 0.49}}, "ground_state": {"method": "r²SCAN", "program": "our DFT code", "energy_above_hull_meV_per_atom": 205, "magnetic_order": "none"}, "notes_on_the_results": {"notes": ["Within 1.5 eV of the Fermi level the density of states, per eV and atom and averaged over about 0.1 eV, is highest (0.54) at the upper end of that range. Within 1.5 eV of the Fermi level it is lowest (0.39) at −0.50 eV."]}, "run_times": {"this_property": ["Our DFT code, r²SCAN single point with density of states (19 atoms, 5×5×5 k-mesh, 9×9×9 k-mesh for the density of states): 31 s on 16 vCPUs (AMD EPYC)."]}}